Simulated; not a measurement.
{"formula": "MgF2·2H2O", "space_group": "C2/m", "property": "orbital make-up of the electronic states", "method": {"name": "r²SCAN+rVV10, with Löwdin's projections of the states", "program": "our DFT code", "known_error": "In our tests on 61 crystals, our DFT code and VASP agreed within 0.05 eV on a centre and 1 point on a share nine times in ten, but another choice of orbitals often changes a share by 10 to 60% of itself, and typically moves a centre by 0.1 eV, or by 0.3 for an early metal's d and 0.7 for a metal's p."}, "notes": ["Our DFT code projects the states on free atoms' orbitals, made orthogonal by Löwdin's method, and our own script averages over energy, so counts and shares are approximate.", "A shell's centre is the mean energy of the middle 80% of its filled states, over all its element's atoms, and its marks are the means around their 10% and 90% points. Its count includes its share of the bonds, so a formally empty shell has one too.", "What a shell has below the lowest energy that is counted, as in the 2s bands of N, O and F, is left out, so its count can be short.", "Energies are from the valence-band top, and states are counted down to −12 eV. A shell may have gaps between its marks, so its centre is a mean and needn't be a level. Weight in a distant band can pull a mark far out, and the centre too.", "The shares of the highest filled and the lowest empty state are means over any states that are degenerate with them. Those within 0.3 eV can differ, since a flatter band nearby can outweigh that state.", "The remaining notes are on the crystal's structure and ground state.", "The gap in r²SCAN+rVV10 is typically 20 to 30% too narrow, by our tests."], "caution": "Some of these results are doubtful; see the notes after them.", "structure": {"cell": {"a": 6.287, "b": 7.692, "c": 3.034, "beta": 101.51}, "sites": [["Mg", "2a", 0, 0, 0], ["O", "4g", 0, 0.265, 0], ["H", "8j", 0.1046, 0.3404, 0.1908], ["F", "4i", 0.2129, 0, 0.5782]], "relaxed_in": "r²SCAN+rVV10", "starting_structure": "a calculated one, made by putting other elements into a structure from the Materials Project or the Crystallography Open Database and relaxing it with the learned potential PET-OMat"}, "values": {"filled_shells": {"O 2p": {"electrons_per_atom": 5.1, "centre_eV": -3.19, "lower_mark_eV": -6.8, "upper_mark_eV": -0.4}, "H 1s": {"electrons_per_atom": 0.3, "centre_eV": -6.35, "lower_mark_eV": -6.9, "upper_mark_eV": -3.9}, "F 2p": {"electrons_per_atom": 5.8, "centre_eV": -2.51, "lower_mark_eV": -4.1, "upper_mark_eV": -1.7}}, "shares_within_0.3_eV_of_the_valence_band_top_percent": {"O 2p": 96, "F 2p": 3, "the rest": 1}, "shares_within_0.3_eV_of_the_conduction_band_bottom_percent": {"H 1s": 35, "O 2p": 2, "F 2p": 1, "the rest": 62}, "shares_of_the_highest_filled_state_percent": {"O 2p": 98, "F 2p": 2}, "shares_of_the_lowest_empty_state_percent": {"H 1s": 34, "O 2p": 1, "the rest": 64}}, "ground_state": {"method": "r²SCAN+rVV10", "program": "our DFT code", "energy_above_hull_meV_per_atom": 13, "magnetic_order": "none"}, "notes_on_the_results": {"notes": ["The rest of the states lies in shells that aren't named, such as most elements' outer s, or in no orbital, as between the atoms. At the conduction-band bottom it is so large that the named shells are a poor description. Most metals' empty p shells aren't projected on, so their neighbours' counts and shares take in part of that weight."]}, "run_times": {"this_property": ["Our DFT code, r²SCAN+rVV10 single point with density of states (9 atoms, 225 k-points, 2,736-point k-mesh for the density of states): 14 s on 16 vCPUs (Intel Xeon)."]}}